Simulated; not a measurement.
{"material": "amorphous SiO₂/largely crystalline HfO₂ with an oxide layer of 50% Sc and 50% W", "family": "dipole layers between amorphous silica and largely crystalline hafnia", "design": {"dopant": "W", "codopant": "Sc", "share": 50}, "added_cations_1e14_per_cm2": {"Sc": 3.63, "W": 3.63}, "method": "Learned potentials made this structure. NEP89 quenched the two films, and PET-MAD relaxed them, and then, with every mass set to 25 u, melted the middle of the stack at 5000 K, held it at 3200 K for 4.5 ps, cooled it to 1400 K in 9 ps and then to 100 K, and relaxed it. r²SCAN at 500 eV (PAW, Γ point, dipole correction) then relaxed it for up to 12 steps, towards 0.12 eV/Å. Atoms tagged 0 stayed where the potentials put them, and those tagged 2 moved as one body. The undoped stacks' and crystalline oxides' values were calculated beforehand in the DFT code, with the same PAW files. A threshold shift is the vacuum step of a blank, which is the same stack with a layer of HfO₂, less this stack's.", "check_against_measurements": "This method missed its check: for six elements, differences between mean shifts were 0.32 V off, where 0.25 was allowed and predicting no change gives 0.44. That supports a large change's direction, and not its size. The other quantities are unchecked. Measured with Sc alone, in other stacks: −0.05 V for a whole film of its oxide, with fixed charge taken out (Adachi et al., ECS Transactions 11(4), 157, 2007). No measured shift was compared for W.", "limits": "There is no silicon channel, gate metal or fixed charge, and the layer was put at the interface by hand. The potentials have no explicit long-range electrostatics. PET-MAD's energies favour large dipoles more than r²SCAN's do, so it probably exaggerates differences between layers. The slab's free faces can set its gap. The melt's height is fixed by an assumed volume for each oxide, which the added thickness mostly repeats.", "note": "This is one small glass. Its step scatters from glass to glass by 0.6 to 1.2 V, depending on the layer, so only the mean of many is a prediction. A state's shares are as the DFT code divides it among the atoms, and another division would give other shares.", "zero_of_the_shifts": "The blank only adds HfO₂ to HfO₂, which should shift nothing, yet its vacuum step lies 0.26 ± 0.05 V from that of the stack with no layer, for an unknown cause. So the zero of these shifts is unsure by about that much, and those from the blank were mostly more negative than the measured ones. This layer's mean shift is negative from the blank and positive from the stack with no layer, so the calculation doesn't show which way it moves a threshold.", "threshold_shift_of_all_cells_V": {"mean": -0.121, "standard_error": 0.074, "cells": 128, "mean_from_the_stack_with_no_layer": 0.144}, "r2SCAN": {"vacuum_step_hafnia_less_silica_eV": -0.272, "slab_gap_eV": 2.602, "highest_filled_state_shares": {"O": 0.96, "Si": 0.0, "Hf": 0.04, "W": 0.0, "Sc": 0.0}, "lowest_empty_state_shares": {"O": 0.39, "Si": 0.02, "Hf": 0.03, "W": 0.55, "Sc": 0.02}, "threshold_shift_V": -1.316, "largest_force_left_eV_per_angstrom": 0.1, "dopants": {"Sc": {"effective_coordination_number": 4.69, "oxygen_bond_angstrom": 2.067, "share_of_its_oxygens_on_Si": 0.2, "share_of_its_oxygens_on_Hf": 0.67}, "W": {"effective_coordination_number": 4.36, "oxygen_bond_angstrom": 1.828, "share_of_its_oxygens_on_Si": 0.21, "share_of_its_oxygens_on_Hf": 0.58}}, "Si_O_Si_bridges": 45, "oxygens_on_one_Si": 6, "O_O_bonds": 0}, "structure_from_the_learned_potentials": {"cell_angstrom": [10.5, 10.5, 30.0], "elements": "O Si O O Si O O O O O O O Si Si O O Si Si O O Si O O O O O O Si Si O Si Si O Si Si Si O Si O O O Si Si O O O O O Si Si O O Si Si O O O O O O Si O O O O Si O O O O Si O O O O Hf O O Hf O O O O O O O Hf O O O O O O Hf O O O O Hf O O O Hf Hf O O Hf Hf O O O O O O O O Hf O Hf O Hf Hf O Hf O Hf O Hf O Hf Hf O Hf O O Hf O Hf Hf O O Hf O Hf W O O O W O O O O O O Sc O Sc O O O O Sc W O O O O Sc W", "tags": "11101010001001110000010010011111101100010101111100010010000101001011001012222211221111222121212211221211112221111112122212222121211121212221121111111111111111111111111111", "positions_angstrom": [[4.79, 4.559, 10.105], [10.456, 0.604, 12.274], [4.615, 4.03, 12.575], [10.174, 3.996, 5.343], [5.926, 3.325, 13.178], [6.128, 1.006, 5.821], [7.118, 2.812, 12.207], [4.032, 7.667, 8.444], [0.287, 7.834, 7.659], [8.171, 8.088, 8.009], [5.304, 2.194, 14.133], [9.475, 1.37, 5.734], [5.433, 10.312, 6.715], [3.967, 3.333, 9.386], [9.89, 8.453, 9.973], [0.547, 9.667, 11.834], [9.619, 8.668, 8.409], [2.504, 10.096, 6.977], [2.319, 4.42, 5.722], [2.261, 8.677, 6.175], [0.765, 8.012, 6.115], [7.135, 6.928, 10.16], [1.303, 0.606, 6.604], [10.314, 9.224, 5.504], [9.475, 4.48, 13.897], [5.412, 8.695, 6.398], [7.575, 3.194, 5.645], [1.497, 5.744, 12.307], [5.304, 9.621, 11.883], [4.908, 1.976, 9.605], [6.746, 7.057, 11.717], [7.505, 1.338, 11.624], [10.394, 3.949, 9.83], [4.936, 7.294, 7.14], [4.364, 5.215, 11.493], [1.014, 3.249, 10.789], [6.409, 2.52, 7.948], [6.594, 1.3, 9.009], [6.242, 6.45, 7.587], [2.499, 3.079, 10.132], [8.523, 5.543, 8.567], [0.645, 8.297, 10.992], [10.264, 0.127, 6.388], [7.812, 1.398, 10.007], [8.168, 4.598, 16.344], [4.374, 9.808, 13.169], [2.88, 5.808, 11.484], [6.136, 0.511, 11.696], [9.132, 2.937, 6.052], [0.816, 5.0, 5.975], [6.099, 10.469, 8.198], [2.101, 8.122, 10.331], [6.217, 2.586, 6.322], [9.75, 4.507, 8.441], [0.463, 6.906, 11.824], [9.269, 3.171, 7.656], [0.504, 5.069, 7.573], [4.152, 6.164, 6.264], [0.719, 6.55, 5.411], [4.455, 9.266, 10.53], [3.755, 4.588, 6.494], [1.018, 4.224, 12.098], [2.544, 9.824, 8.569], [3.454, 4.271, 8.058], [0.53, 1.787, 11.33], [7.463, 6.754, 8.58], [5.285, 6.441, 11.908], [8.82, 0.698, 12.269], [3.888, 0.28, 6.574], [4.923, 3.544, 5.996], [3.33, 8.726, 9.482], [9.679, 10.195, 7.851], [1.283, 2.123, 20.15], [2.76, 2.41, 22.637], [0.034, 2.402, 22.831], [4.164, 7.652, 23.127], [2.792, 0.653, 24.588], [8.044, 0.654, 24.588], [10.223, 5.91, 19.774], [1.623, 6.606, 19.865], [0.028, 5.898, 22.836], [8.038, 4.153, 24.602], [9.611, 4.308, 21.003], [9.482, 9.405, 15.694], [5.73, 5.517, 19.683], [3.176, 8.684, 16.611], [9.411, 4.149, 23.127], [2.788, 4.15, 24.597], [0.353, 0.647, 24.646], [8.241, 5.726, 19.161], [2.751, 5.896, 22.64], [1.4, 8.731, 14.685], [8.001, 5.896, 22.641], [7.208, 6.419, 20.759], [8.01, 2.412, 22.641], [0.034, 9.397, 22.828], [6.467, 0.26, 20.019], [4.13, 7.638, 21.024], [1.502, 2.401, 24.219], [8.04, 7.65, 24.592], [4.126, 1.58, 18.78], [5.599, 7.656, 24.657], [4.688, 9.415, 20.13], [9.892, 2.432, 20.307], [8.812, 2.304, 18.662], [1.893, 2.073, 17.578], [4.164, 4.153, 23.126], [6.752, 2.404, 24.224], [5.28, 9.401, 22.835], [2.318, 0.576, 15.499], [9.32, 0.622, 20.979], [3.941, 4.073, 21.024], [9.118, 7.47, 20.872], [0.146, 4.257, 18.524], [3.78, 7.036, 18.477], [0.349, 7.65, 24.652], [3.568, 5.897, 20.172], [5.604, 0.653, 24.649], [9.416, 7.648, 23.124], [5.597, 4.153, 24.656], [8.067, 9.633, 20.361], [4.17, 0.655, 23.123], [2.788, 7.649, 24.594], [6.748, 5.902, 24.227], [5.285, 2.405, 22.834], [3.148, 0.188, 17.47], [5.277, 5.904, 22.841], [3.178, 2.309, 20.441], [2.758, 9.4, 22.639], [1.906, 7.941, 18.224], [8.795, 8.069, 17.113], [3.272, 3.682, 15.918], [1.5, 9.397, 24.219], [4.19, 7.259, 14.884], [8.01, 9.4, 22.64], [9.511, 3.29, 17.092], [0.346, 4.148, 24.653], [9.421, 0.649, 23.122], [6.75, 9.401, 24.221], [4.013, 0.594, 21.078], [0.351, 0.681, 13.836], [1.496, 5.897, 24.223], [6.539, 8.211, 20.436], [6.694, 5.098, 17.903], [2.422, 7.334, 15.112], [0.611, 4.038, 16.085], [6.97, 7.214, 17.25], [1.914, 6.449, 16.601], [8.206, 5.446, 14.44], [5.08, 9.631, 18.114], [1.049, 9.822, 17.251], [8.901, 6.855, 15.271], [1.843, 6.081, 13.864], [10.034, 1.492, 16.218], [10.327, 7.295, 18.141], [4.057, 0.668, 14.517], [6.327, 3.081, 17.588], [5.229, 3.383, 15.946], [5.236, 5.372, 16.649], [8.448, 9.467, 18.439], [2.748, 9.512, 19.194], [4.793, 1.022, 16.355], [4.935, 7.51, 16.922], [0.404, 0.036, 15.62], [6.561, 8.602, 12.106], [6.552, 4.326, 14.331], [2.892, 4.404, 18.695], [7.704, 6.298, 12.812], [5.979, 1.087, 18.217], [2.036, 3.779, 17.201]]}, "structure_after_r2SCAN": {"cell_angstrom": [10.5, 10.5, 30.0], "elements": "O Si O O Si O O O O O O O Si Si O O Si Si O O Si O O O O O O Si Si O Si Si O Si Si Si O Si O O O Si Si O O O O O Si Si O O Si Si O O O O O O Si O O O O Si O O O O Si O O O O Hf O O Hf O O O O O O O Hf O O O O O O Hf O O O O Hf O O O Hf Hf O O Hf Hf O O O O O O O O Hf O Hf O Hf Hf O Hf O Hf O Hf O Hf Hf O Hf O O Hf O Hf Hf O O Hf O Hf W O O O W O O O O O O Sc O Sc O O O O Sc W O O O O Sc W", "tags": "11101010001001110000010010011111101100010101111100010010000101001011001012222211221111222121212211221211112221111112122212222121211121212221121111111111111111111111111111", "positions_angstrom": [[4.769, 4.556, 10.112], [10.446, 0.597, 12.312], [4.622, 3.98, 12.577], [10.174, 3.996, 5.343], [5.941, 3.313, 13.21], [6.128, 1.006, 5.821], [7.125, 2.783, 12.232], [4.032, 7.667, 8.444], [0.287, 7.834, 7.659], [8.171, 8.088, 8.009], [5.343, 2.202, 14.201], [9.475, 1.37, 5.734], [5.433, 10.312, 6.715], [3.946, 3.333, 9.395], [9.893, 8.45, 9.973], [0.559, 9.68, 11.828], [9.619, 8.668, 8.409], [2.504, 10.096, 6.977], [2.319, 4.42, 5.722], [2.261, 8.677, 6.175], [0.765, 8.012, 6.115], [7.134, 6.933, 10.161], [1.303, 0.606, 6.604], [10.314, 9.224, 5.504], [9.534, 4.537, 13.924], [5.412, 8.695, 6.398], [7.575, 3.194, 5.645], [1.512, 5.759, 12.343], [5.284, 9.623, 11.892], [4.895, 1.978, 9.592], [6.764, 7.052, 11.732], [7.501, 1.318, 11.624], [10.383, 3.945, 9.833], [4.936, 7.294, 7.14], [4.377, 5.19, 11.522], [0.999, 3.256, 10.812], [6.409, 2.52, 7.948], [6.594, 1.3, 9.009], [6.242, 6.45, 7.587], [2.48, 3.077, 10.141], [8.523, 5.543, 8.567], [0.645, 8.302, 11.0], [10.264, 0.127, 6.388], [7.809, 1.402, 10.005], [8.188, 4.585, 16.35], [4.379, 9.841, 13.187], [2.906, 5.813, 11.534], [6.125, 0.502, 11.658], [9.132, 2.937, 6.052], [0.816, 5.0, 5.975], [6.099, 10.469, 8.198], [2.088, 8.108, 10.314], [6.217, 2.586, 6.322], [9.75, 4.507, 8.441], [0.48, 6.92, 11.846], [9.269, 3.171, 7.656], [0.504, 5.069, 7.573], [4.152, 6.164, 6.264], [0.719, 6.55, 5.411], [4.431, 9.267, 10.539], [3.755, 4.588, 6.494], [1.019, 4.247, 12.104], [2.544, 9.824, 8.569], [3.454, 4.271, 8.058], [0.514, 1.806, 11.388], [7.463, 6.754, 8.58], [5.328, 6.389, 11.937], [8.807, 0.656, 12.261], [3.888, 0.28, 6.574], [4.923, 3.544, 5.996], [3.322, 8.719, 9.484], [9.679, 10.195, 7.851], [1.362, 2.137, 20.237], [2.85, 2.399, 22.697], [0.124, 2.391, 22.892], [4.254, 7.64, 23.187], [2.882, 0.642, 24.648], [8.134, 0.642, 24.649], [10.287, 5.894, 19.827], [1.676, 6.596, 19.932], [0.118, 5.887, 22.896], [8.128, 4.141, 24.663], [9.68, 4.297, 21.057], [9.49, 9.412, 15.764], [5.788, 5.535, 19.743], [3.189, 8.68, 16.678], [9.501, 4.138, 23.188], [2.878, 4.139, 24.658], [0.444, 0.636, 24.707], [8.3, 5.722, 19.196], [2.842, 5.885, 22.7], [1.423, 8.749, 14.74], [8.092, 5.885, 22.702], [7.28, 6.412, 20.83], [8.101, 2.401, 22.702], [0.125, 9.385, 22.888], [6.525, 0.25, 20.056], [4.19, 7.622, 21.078], [1.592, 2.39, 24.28], [8.131, 7.638, 24.653], [4.169, 1.557, 18.82], [5.69, 7.645, 24.717], [4.743, 9.398, 20.195], [9.967, 2.416, 20.385], [8.891, 2.36, 18.729], [1.901, 2.031, 17.678], [4.254, 4.142, 23.187], [6.843, 2.393, 24.284], [5.371, 9.39, 22.896], [2.326, 0.595, 15.551], [9.392, 0.605, 21.034], [4.033, 4.063, 21.08], [9.18, 7.447, 20.933], [0.236, 4.279, 18.55], [3.818, 7.023, 18.529], [0.44, 7.639, 24.712], [3.626, 5.885, 20.24], [5.694, 0.642, 24.71], [9.506, 7.636, 23.184], [5.687, 4.141, 24.716], [8.116, 9.631, 20.438], [4.26, 0.643, 23.184], [2.879, 7.638, 24.655], [6.838, 5.89, 24.288], [5.375, 2.394, 22.895], [3.176, 0.18, 17.531], [5.368, 5.893, 22.901], [3.261, 2.296, 20.52], [2.849, 9.389, 22.699], [1.943, 7.935, 18.3], [8.834, 8.062, 17.189], [3.317, 3.645, 16.027], [1.591, 9.386, 24.28], [4.204, 7.286, 14.933], [8.101, 9.389, 22.7], [9.552, 3.302, 17.124], [0.437, 4.137, 24.714], [9.511, 0.638, 23.182], [6.841, 9.39, 24.282], [4.098, 0.584, 21.136], [0.314, 0.656, 13.877], [1.587, 5.885, 24.284], [6.604, 8.199, 20.527], [6.728, 5.11, 17.976], [2.435, 7.343, 15.16], [0.668, 4.007, 16.138], [7.005, 7.217, 17.334], [1.916, 6.471, 16.643], [8.236, 5.467, 14.465], [5.132, 9.589, 18.17], [1.063, 9.832, 17.317], [8.897, 6.872, 15.314], [1.85, 6.095, 13.898], [10.047, 1.491, 16.272], [10.371, 7.293, 18.202], [4.066, 0.68, 14.579], [6.348, 3.084, 17.636], [5.284, 3.445, 15.992], [5.301, 5.387, 16.68], [8.504, 9.441, 18.518], [2.8, 9.509, 19.247], [4.831, 0.929, 16.392], [4.962, 7.553, 16.995], [0.423, 0.031, 15.685], [6.533, 8.596, 12.106], [6.58, 4.356, 14.312], [2.943, 4.396, 18.761], [7.754, 6.336, 12.823], [6.011, 1.068, 18.254], [2.062, 3.737, 17.3]]}, "run_times": ["melt and quench of 2 cells with the learned potential PET-MAD, 64 runs (170 atoms): 4,254 to 5,451 s each on 4 vCPUs (AMD EPYC).", "r²SCAN relaxation, 128 runs (170 atoms): 150 to 1,060 s each on 16 vCPUs (AMD EPYC, Intel Xeon).", "HSE06 single point, 4 runs (170 atoms): 448 to 1,343 s each on 16 vCPUs (AMD EPYC, Intel Xeon)."]}